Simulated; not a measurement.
{"formula": "TiO2", "space_group": "Pbcn", "property": "band gap's change with temperature", "method": {"name": "the non-adiabatic theory of Allen, Heine and Cardona, with r²SCAN's electrons and harmonic phonons from displaced atoms in a supercell", "program": "VASP 6.6.1, with our DFT code for the Born charges and the electronic permittivity; UPET 0.3.1 for the learned potentials; phonopy 4.13.0 to test the phonons; and our own scripts for the force constants, the longest polar waves and Fröhlich's estimate", "known_error": "In our tests on tetrahedral group IV, III–V and II–VI semiconductors, 12 slopes near 300 K were typically 12% off measurement, mostly too gentle, and 15 zero-point shifts 40% off (most against the values in Miglio et al., arXiv:2011.12765), mostly too large in size, but other crystals may err far more: in LiH the method missed nearly all of the gap's measured fall from 0 to 300 K."}, "notes": ["Each shift, and each change of the cell, is from the static crystal, whose atoms are at rest. A band edge's shift is positive upward in energy. The edges' wave vectors are the ground state's, and a real or warm crystal may order its valleys otherwise. Excitons, spin–orbit coupling and the phonons' anharmonicity are left out.", "The phonons were calculated in one supercell, of 96 atoms and with one wave vector for its electrons, and interpolated to a mesh of 16×14×16, with a correction for longer polar waves.", "A broadening of the levels by 20 meV leaves the polar phonons' part of the slope unsure by about 20%, and usually too steep.", "Fröhlich's binding, αħω, is what the field of the polar phonons alone would give a carrier at its band edge, and is only for comparison. Its mass is the square of the mean of √m over directions and over the edge's bands, a polar phonon's energy from the edge.", "A band edge's k is in the reciprocal vectors of the cell that is given.", "The remaining notes are on the crystal's structure and ground state.", "A real form can lie above another if it is made at high pressure or temperature. DFT can also misrank two forms, as r²SCAN puts rutile above anatase, and hcp Co above bcc.", "In a wide-gap oxide of Ti, V, Nb, Ta, Mo or W, the gap in r²SCAN is typically 0 to 15% below the measured edge of absorption, by our tests."], "caution": "Some of these results are doubtful; see the notes after them.", "structure": {"cell": {"a": 4.545, "b": 5.513, "c": 4.894}, "sites": [["Ti", "4c", 0, 0.1757, 0.25], ["O", "8d", 0.2289, 0.1182, 0.5808]], "relaxed_in": "r²SCAN", "starting_structure": "a measured one from the Crystallography Open Database"}, "values": {"slope_at_300_K_meV_per_K": null, "zero_point_shift_meV": null, "shift_at_300_K_meV": null, "change_from_0_to_300_K_meV": null, "band_gap_at_300_K_in_r²SCAN_eV": null, "by_vibrations_at_a_fixed_lattice": {"slope_at_300_K_meV_per_K": -0.48, "zero_point_shift_meV": -492, "shift_at_300_K_meV": -549}, "valence_edge_at_a_fixed_lattice": {"at": "Γ", "slope_at_300_K_meV_per_K": 0.29, "zero_point_shift_meV": 229, "shift_at_300_K_meV": 263}, "conduction_edge_at_a_fixed_lattice": {"at": "the zone-boundary point k = (0, 0, 0.5)", "slope_at_300_K_meV_per_K": -0.2, "zero_point_shift_meV": -263, "shift_at_300_K_meV": -286}, "frohlich_coupling": {"hole": 2.4, "electron": 2.5}, "frohlich_binding_meV": {"hole": 225, "electron": 235}, "frohlich_mass_m_e": {"hole": 2.2, "electron": 2.4}, "mean_electronic_permittivity": 6.7, "mean_static_permittivity": 56.4, "mean_polar_phonon_meV": 95, "mean_phonon_meV": 49, "rms_displacement_along_one_axis_pm": {"O": {"0 K": 5.3, "300 K": 7.0}, "Ti": {"0 K": 3.9, "300 K": 6.5}}}, "measured": ["Measured on TiO2 (P42/mnm): electronic permittivity 6.34 (average over crystal directions).", "Measured on TiO2 (rutile, P42/mnm): electronic permittivity 7.37 (weighted mean over directions).", "Measured on TiO2 (rutile, P42/mnm): electronic permittivity 7.3 (square of refractive index).", "Measured on TiO2 (phase not stated): static permittivity 90 (ceramic, typical value, at 60 Hz).", "Measured on TiO2 (phase not stated): static permittivity 90 (ceramic, at 1 MHz).", "Measured on TiO2 (phase not stated): static permittivity 96 (polycrystal, 298 K, at 1 MHz)."], "ground_state": {"method": "r²SCAN", "program": "our DFT code", "energy_above_hull_meV_per_atom": 8, "band_gap_eV": 3.05, "magnetic_order": "none"}, "notes_on_the_results": {"notes": ["The crystal distorts, or has imaginary modes at rest or under a slight strain, in the learned potential PET-OMAD, which relaxes the structure in place of DFT.", "The thermal expansion is left out, since in the learned potential PET-MAD, which relaxes the structure in place of DFT, the crystal's phonons, averaged over its pulls and pushes, have an imaginary mode of 69i cm⁻¹.", "It may be unstable, or turn so under a slight strain, but a potential can also invent such a mode.", "Without the expansion there are no totals, and the values at a fixed lattice aren't those of a real crystal.", "Halving that mesh moves the shifts at 0 and 300 K by 5 and 1 meV, and the slope by 0.04 meV/K.", "Another valley lies close to the conduction edge, and may shift differently.", "A few long sound waves come out imaginary or next to zero from the interpolation, and the imaginary ones are left out.", "In a first supercell, of 48 atoms, a phonon branch came out imaginary or nearly so between the calculated wave vectors, so the run was repeated in one of 96 atoms, whose result this is.", "In the first supercell the gap's shifts at a fixed lattice, at 0 and 300 K, were −492 and −558 meV, with a slope of −0.512 meV/K, and may be far off.", "In VASP's runs for the vibrations, the gap between the wave vectors of the ground state's edges is 3.04 eV before any shift.", "The remaining notes are on the crystal's structure and ground state.", "The crystal lies 8 meV per atom above another structure of this formula, a measured one (COD 7206075) in space group I4_1/amd."]}, "run_times": {"this_property": ["Our DFT code, r²SCAN single point (12 atoms, 72 k-points): 7 s on 4 vCPUs (AMD EPYC).", "Our DFT code, r²SCAN DFPT permittivity and Born charges with their ground state (12 atoms, 72 k-points, further k-points of its own for the field's response): 8 s on 16 vCPUs (AMD EPYC).", "The learned potential PET-OMAD, relaxation, and quasi-harmonic phonons in supercells (12-atom unit cell): 1.9 min on 4 vCPUs (AMD EPYC).", "The learned potential PET-MAD, relaxation, and quasi-harmonic phonons in supercells (12-atom unit cell): 1.9 min on 4 vCPUs (Intel Xeon).", "Our DFT code, r²SCAN single point with band energies, 3 runs (12 atoms, 72 k-points): from 6 s (bands at 10 k-points) to 6 s (bands at 24 k-points) on 4 vCPUs (AMD EPYC), summing to 18 s."]}}